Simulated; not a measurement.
{"material": "amorphous Al₁O₁.₂₉N₀.₁₄ on AlGaAs₂", "family": "amorphous insulators on silicon, germanium and other cubic channels", "design": {"channel": "AlGaAs2", "host": "Al", "guest": null, "share": 0.4, "nitrogen": 0.1}, "what": "one periodic stack of amorphous Al₁O₁.₂₉N₀.₁₄ and AlGaAs₂(001), with two interfaces", "formula": "Al90Ga24As40N10O96", "method": "A stack is periodic, with two abrupt interfaces on AlGaAs₂(001), and has no native oxide, interlayer, hydrogen or fixed charge. Both of the channel's faces end in Al and Ga. The insulator has just enough extra anions to take the electrons of the faces' cut bonds. The channel is an unstrained, ordered cell of eight atoms, and not a random alloy. The insulator was melted and quenched between the faces by the learned potential PET-MAD, with every mass set to 25 u, under restraints that keep the channel whole, its back bonds free of anions, the anions apart and the film unpolarised. Then r²SCAN relaxed it for up to about eight steps at one k-point, with the channel's inner planes held, and lined up the two sides by the potentials at their atoms. The insulator's edges are medians over 6 cells of the glass alone, which PET-MAD quenched and r²SCAN relaxed. They are from PBE0 with 1/ε∞ of exact exchange, in one snapshot of PET-MAD's zero-point and 300 K vibrations. The channel's edges are HSE06's at r²SCAN's lattice, with the valence edge raised as spin–orbit coupling raises r²SCAN's. The code is our DFT code, but for the channel's lattice and spin–orbit shift and the glass's ε∞, which are VASP's.", "check_against_measurements": {"summary": "This method failed its check, against internal photoemission from one group on 12 channels and photoemission from seven groups on silicon. Between channels, a change in the insulator's conduction edge over the channel's valence edge was 0.68 eV off (root mean square), where 0.5 was allowed and predicting no change gives 0.70. A change of insulator was 0.69 eV off for electrons, against 0.64, and 0.87 for holes, against 0.92. Without silica, both were about twice as far off as predicting no change. Against internal photoemission, the conduction edges of insulators other than silica lay 0.5 eV too low on silicon, on average, and 0.5 eV too high on germanium. Barriers for holes were 0.7 eV too high on average, and Al₂O₃'s and HfO₂'s on silicon 0.9 to 2.3 eV too high. Nine of the alloy channels weren't compared, SiGe among them. The channel's gap, which the barrier for electrons subtracts, is unchecked, as are the density, the permittivity and the bonds.", "properties": {}}, "caveats": ["The potential feels no long-range field, and it sets where the ions near the interface end up, and so the interface's dipole. Melting eight pairs again in r²SCAN moved their mean barriers by up to 0.7 eV, and the standard errors leave that out.", "A stack has a gap if r²SCAN gives it over 0.3 eV at its one k-point. The others are averaged in, and the mean is unsound if they are the majority.", "By our own rule, a cell is partly crystallised if its cations' strongest Bragg peak is over half a perfect crystal's. Glassy ones have 0.15 to 0.4 of it, and some lie between.", "The hybrid's gaps of these glasses can miss those of real films by about 2 eV either way. Silica's is 9.9 eV against a measured 8.9 (Afanas'ev and Stesmans, 2000)."], "this_stack": {"electron_barrier_ev": 1.338, "hole_barrier_ev": 3.408, "r2scan_gap_at_one_k_point_ev": 2.119}, "mean_of_all_stacks": {"electron_barrier_ev": 1.257, "hole_barrier_ev": 3.487, "percent_with_a_gap": 100.0}, "partly_crystallised": false, "strongest_bragg_peak_of_the_cations": 0.159, "mean_atom_of_the_channel_faces": {"bonds_to_insulator_anions": 1.938, "bonds_to_insulator_cations": 0.375, "bonds_along_the_face": 0.0, "share_with_under_four_bonds": 0.062}, "largest_force_left_ev_angstrom": 0.047, "quench_ps": 14.4, "structure_from_learned_potential": {"lattice_angstrom": [[11.347, 0.0, 0.0], [0.0, 11.347, 0.0], [0.0, 0.0, 32.256]], "sites_fractional": [["Al", 0.0441, 0.012, 0.4406], ["Ga", 0.2428, 0.2427, 0.4248], ["Al", 0.0075, 0.5298, 0.4476], ["Ga", 0.2209, 0.728, 0.441], ["Al", 0.5182, 0.0284, 0.4388], ["Ga", 0.738, 0.2533, 0.425], ["Al", 0.5213, 0.5104, 0.4396], ["Ga", 0.7192, 0.7459, 0.4352], ["As", 0.1098, 0.3866, 0.3969], ["As", 0.3822, 0.1226, 0.3912], ["As", 0.1326, 0.8742, 0.3928], ["As", 0.3691, 0.6183, 0.4002], ["As", 0.6156, 0.3849, 0.3881], ["As", 0.8874, 0.1218, 0.3976], ["As", 0.6131, 0.8831, 0.3939], ["As", 0.8681, 0.6269, 0.3986], ["Al", 0.9989, 0.2514, 0.3518], ["Ga", 0.2504, 0.9966, 0.3496], ["Al", 0.9982, 0.7499, 0.3533], ["Ga", 0.2461, 0.5, 0.3528], ["Al", 0.4999, 0.251, 0.3481], ["Ga", 0.7554, 0.0032, 0.3524], ["Al", 0.4911, 0.7452, 0.3529], ["Ga", 0.7534, 0.5063, 0.3503], ["As", 0.1246, 0.125, 0.3078], ["As", 0.3754, 0.375, 0.3078], ["As", 0.1246, 0.625, 0.3078], ["As", 0.3754, 0.875, 0.3078], ["As", 0.6246, 0.125, 0.3078], ["As", 0.8754, 0.375, 0.3078], ["As", 0.6246, 0.625, 0.3078], ["As", 0.8754, 0.875, 0.3078], ["Al", 0.0, 0.0, 0.2638], ["Ga", 0.25, 0.25, 0.2638], ["Al", 0.0, 0.5, 0.2638], ["Ga", 0.25, 0.75, 0.2638], ["Al", 0.5, 0.0, 0.2638], ["Ga", 0.75, 0.25, 0.2638], ["Al", 0.5, 0.5, 0.2638], ["Ga", 0.75, 0.75, 0.2638], ["As", 0.1246, 0.375, 0.2199], ["As", 0.3754, 0.125, 0.2199], ["As", 0.1246, 0.875, 0.2199], ["As", 0.3754, 0.625, 0.2199], ["As", 0.6246, 0.375, 0.2199], ["As", 0.8754, 0.125, 0.2199], ["As", 0.6246, 0.875, 0.2199], ["As", 0.8754, 0.625, 0.2199], ["Al", 0.0, 0.25, 0.1759], ["Ga", 0.25, 0.0, 0.1759], ["Al", 0.0, 0.75, 0.1759], ["Ga", 0.25, 0.5, 0.1759], ["Al", 0.5, 0.25, 0.1759], ["Ga", 0.75, 0.0, 0.1759], ["Al", 0.5, 0.75, 0.1759], ["Ga", 0.75, 0.5, 0.1759], ["As", 0.1246, 0.125, 0.1319], ["As", 0.3754, 0.375, 0.1319], ["As", 0.1246, 0.625, 0.1319], ["As", 0.3754, 0.875, 0.1319], ["As", 0.6246, 0.125, 0.1319], ["As", 0.8754, 0.375, 0.1319], ["As", 0.6246, 0.625, 0.1319], ["As", 0.8754, 0.875, 0.1319], ["Al", 0.0011, 0.9959, 0.0875], ["Ga", 0.2565, 0.2481, 0.0859], ["Al", 0.0076, 0.4971, 0.0845], ["Ga", 0.2506, 0.7479, 0.0877], ["Al", 0.5036, 0.0024, 0.0852], ["Ga", 0.7487, 0.2485, 0.0877], ["Al", 0.4942, 0.5065, 0.0892], ["Ga", 0.7546, 0.7489, 0.0892], ["As", 0.1402, 0.3732, 0.0383], ["As", 0.3894, 0.1373, 0.038], ["As", 0.1223, 0.8621, 0.0441], ["As", 0.3829, 0.636, 0.041], ["As", 0.6135, 0.3774, 0.0476], ["As", 0.8771, 0.1249, 0.0447], ["As", 0.6436, 0.8789, 0.0456], ["As", 0.8825, 0.6324, 0.0419], ["Al", 0.0183, 0.2236, 0.9993], ["Ga", 0.234, 0.0171, 0.0084], ["Al", 0.9932, 0.7572, 0.9898], ["Ga", 0.3091, 0.4704, 0.9994], ["Al", 0.5034, 0.2962, 0.988], ["Ga", 0.8046, 0.9664, 0.9986], ["Al", 0.5291, 0.7553, 0.0001], ["Ga", 0.7186, 0.5281, 0.0113], ["O", 0.7362, 0.4094, 0.8246], ["O", 0.5244, 0.5007, 0.8004], ["Al", 0.9527, 0.805, 0.5809], ["Al", 0.2673, 0.613, 0.6357], ["O", 0.0649, 0.1414, 0.829], ["Al", 0.2221, 0.8504, 0.5917], ["O", 0.1325, 0.5296, 0.6362], ["Al", 0.0765, 0.6273, 0.8124], ["O", 0.099, 0.0965, 0.9876], ["O", 0.8809, 0.5236, 0.5867], ["O", 0.3849, 0.1853, 0.7419], ["O", 0.7584, 0.3456, 0.4729], ["Al", 0.6557, 0.3942, 0.5179], ["Al", 0.5146, 0.0089, 0.8542], ["O", 0.2372, 0.3575, 0.6949], ["O", 0.6025, 0.068, 0.8936], ["O", 0.1745, 0.155, 0.5457], ["Al", 0.0, 0.842, 0.8597], ["Al", 0.0672, 0.0323, 0.7137], ["Al", 0.8051, 0.8421, 0.9223], ["N", 0.4112, 0.4069, 0.9609], ["Al", 0.8319, 0.3636, 0.9369], ["Al", 0.1782, 0.8694, 0.7775], ["Al", 0.6779, 0.2318, 0.6504], ["O", 0.0901, 0.8768, 0.9021], ["O", 0.2278, 0.7689, 0.5001], ["O", 0.2751, 0.2935, 0.4801], ["Al", 0.6297, 0.5205, 0.8397], ["O", 0.7375, 0.8031, 0.7823], ["O", 0.6048, 0.6334, 0.4537], ["O", 0.589, 0.2469, 0.521], ["Al", 0.9708, 0.613, 0.7233], ["N", 0.0384, 0.6798, 0.8643], ["Al", 0.7424, 0.3727, 0.7712], ["O", 0.938, 0.3022, 0.9651], ["Al", 0.1429, 0.7284, 0.9091], ["N", 0.959, 0.7336, 0.629], ["Al", 0.2401, 0.2524, 0.7378], ["O", 0.1629, 0.9153, 0.7267], ["Al", 0.7905, 0.1637, 0.5689], ["Al", 0.4543, 0.7815, 0.5799], ["O", 0.7416, 0.5205, 0.7503], ["O", 0.0853, 0.6543, 0.4532], ["Al", 0.8198, 0.1424, 0.7354], ["O", 0.8612, 0.2775, 0.7616], ["O", 0.9766, 0.3438, 0.8256], ["O", 0.18, 0.1192, 0.6169], ["O", 0.5434, 0.744, 0.6251], ["O", 0.2077, 0.8794, 0.643], ["O", 0.6551, 0.1761, 0.5989], ["Al", 0.1756, 0.0356, 0.8321], ["O", 0.2883, 0.7304, 0.9184], ["Al", 0.1859, 0.2234, 0.6568], ["O", 0.3755, 0.5147, 0.8687], ["Al", 0.8925, 0.3389, 0.5019], ["O", 0.1625, 0.3326, 0.8776], ["O", 0.4877, 0.2913, 0.8829], ["O", 0.4514, 0.4074, 0.7177], ["O", 0.8489, 0.8623, 0.8667], ["O", 0.3147, 0.2826, 0.6309], ["O", 0.7443, 0.4741, 0.9575], ["O", 0.1726, 0.1437, 0.7036], ["Al", 0.3887, 0.3777, 0.6666], ["O", 0.1726, 0.7175, 0.778], ["O", 0.4779, 0.854, 0.9619], ["O", 0.9448, 0.6248, 0.7797], ["O", 0.4003, 0.526, 0.6459], ["Al", 0.7177, 0.5843, 0.6994], ["Al", 0.8797, 0.5828, 0.535], ["Al", 0.2273, 0.6173, 0.7392], ["Al", 0.6213, 0.2175, 0.9054], ["N", 0.5828, 0.899, 0.5688], ["O", 0.107, 0.5267, 0.7283], ["O", 0.7661, 0.8909, 0.653], ["O", 0.789, 0.3364, 0.6324], ["Al", 0.9087, 0.2437, 0.6432], ["Al", 0.3468, 0.4924, 0.8173], ["O", 0.1562, 0.1153, 0.4518], ["O", 0.6211, 0.647, 0.9783], ["O", 0.3513, 0.904, 0.5653], ["Al", 0.5775, 0.9224, 0.9236], ["O", 0.4771, 0.6931, 0.5323], ["O", 0.6523, 0.8015, 0.8967], ["O", 0.0079, 0.2547, 0.4898], ["O", 0.7667, 0.2826, 0.8939], ["Al", 0.4085, 0.0533, 0.7729], ["Al", 0.9948, 0.2229, 0.7869], ["O", 0.8238, 0.6943, 0.7114], ["N", 0.9283, 0.8882, 0.9639], ["O", 0.7218, 0.5585, 0.5239], ["O", 0.5978, 0.5194, 0.8939], ["Al", 0.1456, 0.3643, 0.8249], ["O", 0.703, 0.7954, 0.4945], ["Al", 0.9032, 0.8013, 0.6763], ["Al", 0.7362, 0.4608, 0.6054], ["Al", 0.644, 0.9292, 0.7718], ["Al", 0.709, 0.8061, 0.8431], ["Al", 0.1483, 0.2079, 0.4967], ["O", 0.291, 0.5287, 0.5086], ["O", 0.5086, 0.0206, 0.4958], ["Al", 0.3461, 0.8652, 0.9306], ["O", 0.0309, 0.1006, 0.9105], ["O", 0.6086, 0.9194, 0.8262], ["O", 0.1774, 0.5123, 0.8147], ["Al", 0.312, 0.6615, 0.5313], ["O", 0.3187, 0.334, 0.8139], ["O", 0.4352, 0.9279, 0.891], ["O", 0.2586, 0.1225, 0.8672], ["Al", 0.9488, 0.6064, 0.9066], ["O", 0.7997, 0.8388, 0.5745], ["Al", 0.075, 0.0643, 0.5811], ["Al", 0.0701, 0.9879, 0.9439], ["O", 0.0459, 0.3026, 0.6565], ["O", 0.0471, 0.6622, 0.9477], ["Al", 0.3642, 0.3975, 0.5093], ["Al", 0.4653, 0.9967, 0.551], ["O", 0.9749, 0.1012, 0.7491], ["O", 0.1312, 0.2913, 0.7724], ["O", 0.9683, 0.7127, 0.5345], ["O", 0.0073, 0.9191, 0.4798], ["Al", 0.8525, 0.0228, 0.6503], ["N", 0.6807, 0.5511, 0.6466], ["O", 0.3816, 0.3247, 0.5567], ["Al", 0.9743, 0.5791, 0.6293], ["Al", 0.2951, 0.2012, 0.5825], ["N", 0.9176, 0.1121, 0.6025], ["Al", 0.513, 0.266, 0.7243], ["O", 0.4527, 0.1165, 0.8218], ["Al", 0.452, 0.4398, 0.906], ["Al", 0.3716, 0.2298, 0.8505], ["Al", 0.1142, 0.1922, 0.8823], ["O", 0.9687, 0.9579, 0.6788], ["O", 0.9018, 0.4619, 0.8971], ["O", 0.6108, 0.2375, 0.9576], ["O", 0.3494, 0.5693, 0.7655], ["Al", 0.6145, 0.6659, 0.5075], ["O", 0.087, 0.9062, 0.8199], ["O", 0.2373, 0.9541, 0.9544], ["O", 0.638, 0.1299, 0.4451], ["Al", 0.6331, 0.1207, 0.4986], ["N", 0.8042, 0.1555, 0.6778], ["O", 0.6145, 0.4051, 0.5738], ["O", 0.0316, 0.7466, 0.7059], ["Al", 0.7137, 0.901, 0.5351], ["O", 0.5021, 0.9538, 0.7521], ["O", 0.5119, 0.4389, 0.4884], ["N", 0.0814, 0.9023, 0.5652], ["O", 0.9441, 0.5115, 0.6789], ["O", 0.8194, 0.6792, 0.923], ["Al", 0.5355, 0.6095, 0.6545], ["O", 0.7484, 0.0557, 0.5273], ["O", 0.6409, 0.28, 0.7495], ["O", 0.8158, 0.3028, 0.5465], ["Al", 0.0936, 0.4403, 0.6819], ["Al", 0.8544, 0.3673, 0.8568], ["O", 0.5341, 0.2634, 0.6687], ["O", 0.4343, 0.1279, 0.5757], ["Al", 0.6733, 0.8395, 0.6126], ["Al", 0.4902, 0.5317, 0.7479], ["O", 0.7331, 0.0375, 0.7549], ["O", 0.9424, 0.4886, 0.4962], ["N", 0.2967, 0.6987, 0.5881], ["Al", 0.7895, 0.6581, 0.7797], ["O", 0.5602, 0.6237, 0.7107], ["Al", 0.6835, 0.6014, 0.9306], ["O", 0.7212, 0.6446, 0.8315], ["O", 0.7122, 0.9442, 0.9509], ["Al", 0.1617, 0.8086, 0.6856], ["Al", 0.5293, 0.2611, 0.5717], ["O", 0.2736, 0.9891, 0.792], ["Al", 0.0769, 0.8204, 0.5123], ["O", 0.2584, 0.6816, 0.689]]}, "structure_after_r2scan": {"lattice_angstrom": [[11.347, 0.0, 0.0], [0.0, 11.347, 0.0], [0.0, 0.0, 32.256]], "sites_fractional": [["Al", 0.0395, 0.0049, 0.4423], ["Ga", 0.2378, 0.2388, 0.4265], ["Al", 0.0041, 0.5347, 0.4507], ["Ga", 0.2189, 0.7237, 0.4437], ["Al", 0.5141, 0.0231, 0.44], ["Ga", 0.7341, 0.2476, 0.4266], ["Al", 0.5194, 0.5037, 0.4416], ["Ga", 0.7164, 0.7413, 0.4377], ["As", 0.1079, 0.3875, 0.3991], ["As", 0.379, 0.1209, 0.3926], ["As", 0.1329, 0.8696, 0.3943], ["As", 0.3666, 0.6143, 0.4021], ["As", 0.6151, 0.3817, 0.3893], ["As", 0.8854, 0.1192, 0.3988], ["As", 0.6118, 0.8786, 0.3954], ["As", 0.867, 0.6267, 0.3999], ["Al", 0.9975, 0.2507, 0.3528], ["Ga", 0.2487, 0.9946, 0.3501], ["Al", 0.9976, 0.749, 0.3533], ["Ga", 0.2447, 0.4979, 0.3531], ["Al", 0.498, 0.2488, 0.3488], ["Ga", 0.7532, 0.0015, 0.3529], ["Al", 0.4897, 0.743, 0.3534], ["Ga", 0.7525, 0.5044, 0.3508], ["As", 0.1246, 0.125, 0.3078], ["As", 0.3754, 0.375, 0.3078], ["As", 0.1246, 0.625, 0.3078], ["As", 0.3754, 0.875, 0.3078], ["As", 0.6246, 0.125, 0.3078], ["As", 0.8754, 0.375, 0.3078], ["As", 0.6246, 0.625, 0.3078], ["As", 0.8754, 0.875, 0.3078], ["Al", 0.0, 0.0, 0.2638], ["Ga", 0.25, 0.25, 0.2638], ["Al", 0.0, 0.5, 0.2638], ["Ga", 0.25, 0.75, 0.2638], ["Al", 0.5, 0.0, 0.2638], ["Ga", 0.75, 0.25, 0.2638], ["Al", 0.5, 0.5, 0.2638], ["Ga", 0.75, 0.75, 0.2638], ["As", 0.1246, 0.375, 0.2199], ["As", 0.3754, 0.125, 0.2199], ["As", 0.1246, 0.875, 0.2199], ["As", 0.3754, 0.625, 0.2199], ["As", 0.6246, 0.375, 0.2199], ["As", 0.8754, 0.125, 0.2199], ["As", 0.6246, 0.875, 0.2199], ["As", 0.8754, 0.625, 0.2199], ["Al", 0.0, 0.25, 0.1759], ["Ga", 0.25, 0.0, 0.1759], ["Al", 0.0, 0.75, 0.1759], ["Ga", 0.25, 0.5, 0.1759], ["Al", 0.5, 0.25, 0.1759], ["Ga", 0.75, 0.0, 0.1759], ["Al", 0.5, 0.75, 0.1759], ["Ga", 0.75, 0.5, 0.1759], ["As", 0.1246, 0.125, 0.1319], ["As", 0.3754, 0.375, 0.1319], ["As", 0.1246, 0.625, 0.1319], ["As", 0.3754, 0.875, 0.1319], ["As", 0.6246, 0.125, 0.1319], ["As", 0.8754, 0.375, 0.1319], ["As", 0.6246, 0.625, 0.1319], ["As", 0.8754, 0.875, 0.1319], ["Al", 0.0007, 0.9954, 0.0874], ["Ga", 0.256, 0.2484, 0.086], ["Al", 0.0071, 0.496, 0.0846], ["Ga", 0.2509, 0.7473, 0.0886], ["Al", 0.5036, 0.0025, 0.0857], ["Ga", 0.7481, 0.249, 0.0879], ["Al", 0.4949, 0.5053, 0.089], ["Ga", 0.7554, 0.7473, 0.0895], ["As", 0.1383, 0.3723, 0.0384], ["As", 0.3894, 0.1365, 0.0386], ["As", 0.1222, 0.8596, 0.0449], ["As", 0.3804, 0.6349, 0.0418], ["As", 0.6148, 0.3767, 0.0477], ["As", 0.8746, 0.1234, 0.0452], ["As", 0.6432, 0.8788, 0.0467], ["As", 0.8805, 0.6293, 0.0421], ["Al", 0.015, 0.2226, 0.9998], ["Ga", 0.2329, 0.0168, 0.0099], ["Al", 0.9935, 0.7521, 0.9912], ["Ga", 0.3063, 0.4701, 0.9998], ["Al", 0.5019, 0.2931, 0.9895], ["Ga", 0.8037, 0.9638, 0.9997], ["Al", 0.5268, 0.7537, 0.0024], ["Ga", 0.7151, 0.5288, 0.01], ["O", 0.7346, 0.3995, 0.8261], ["O", 0.5211, 0.4944, 0.8025], ["Al", 0.9502, 0.7963, 0.5821], ["Al", 0.2645, 0.6031, 0.6369], ["O", 0.0604, 0.1297, 0.831], ["Al", 0.218, 0.8396, 0.5921], ["O", 0.1293, 0.5196, 0.6378], ["Al", 0.0744, 0.6191, 0.8141], ["O", 0.0972, 0.0947, 0.9901], ["O", 0.8786, 0.5113, 0.5888], ["O", 0.3825, 0.1763, 0.744], ["O", 0.7535, 0.337, 0.4753], ["Al", 0.6518, 0.3843, 0.5201], ["Al", 0.5143, 0.0015, 0.8565], ["O", 0.2332, 0.3479, 0.6963], ["O", 0.6009, 0.06, 0.8964], ["O", 0.1745, 0.142, 0.5469], ["Al", 0.9983, 0.8358, 0.8609], ["Al", 0.066, 0.0222, 0.7145], ["Al", 0.8112, 0.8358, 0.925], ["N", 0.411, 0.4046, 0.9629], ["Al", 0.8252, 0.3639, 0.9383], ["Al", 0.1762, 0.8607, 0.7783], ["Al", 0.6753, 0.2206, 0.6521], ["O", 0.0871, 0.8723, 0.9037], ["O", 0.2313, 0.7628, 0.5025], ["O", 0.2709, 0.2857, 0.4822], ["Al", 0.6297, 0.5117, 0.8407], ["O", 0.738, 0.7963, 0.7851], ["O", 0.6042, 0.6258, 0.4559], ["O", 0.5853, 0.2376, 0.5232], ["Al", 0.9688, 0.603, 0.725], ["N", 0.0379, 0.6741, 0.8662], ["Al", 0.7415, 0.3626, 0.7727], ["O", 0.9289, 0.3061, 0.9689], ["Al", 0.142, 0.7236, 0.9106], ["N", 0.9537, 0.724, 0.6306], ["Al", 0.2374, 0.2424, 0.7387], ["O", 0.1609, 0.9049, 0.7276], ["Al", 0.7874, 0.1553, 0.5703], ["Al", 0.4514, 0.7733, 0.582], ["O", 0.7414, 0.5102, 0.7519], ["O", 0.076, 0.6636, 0.4618], ["Al", 0.8213, 0.1307, 0.737], ["O", 0.86, 0.2671, 0.7628], ["O", 0.9751, 0.3337, 0.8273], ["O", 0.1746, 0.1104, 0.6183], ["O", 0.5401, 0.7356, 0.6274], ["O", 0.2016, 0.869, 0.6436], ["O", 0.6527, 0.166, 0.6008], ["Al", 0.1744, 0.0276, 0.8327], ["O", 0.2861, 0.727, 0.9219], ["Al", 0.183, 0.2141, 0.658], ["O", 0.3696, 0.5086, 0.871], ["Al", 0.8888, 0.33, 0.5035], ["O", 0.1594, 0.3237, 0.8792], ["O", 0.4853, 0.2841, 0.8855], ["O", 0.4448, 0.3982, 0.7197], ["O", 0.8466, 0.8544, 0.8693], ["O", 0.3129, 0.2714, 0.6327], ["O", 0.7373, 0.4774, 0.9564], ["O", 0.1719, 0.1334, 0.7049], ["Al", 0.385, 0.3688, 0.668], ["O", 0.1704, 0.7088, 0.7796], ["O", 0.475, 0.8526, 0.9645], ["O", 0.9434, 0.6165, 0.7814], ["O", 0.3975, 0.5168, 0.6479], ["Al", 0.715, 0.5737, 0.701], ["Al", 0.875, 0.5712, 0.5374], ["Al", 0.2247, 0.6081, 0.7407], ["Al", 0.6195, 0.2103, 0.9077], ["N", 0.5799, 0.8892, 0.5709], ["O", 0.1047, 0.5167, 0.73], ["O", 0.7622, 0.8809, 0.6553], ["O", 0.7858, 0.3266, 0.635], ["Al", 0.9055, 0.2331, 0.6446], ["Al", 0.3453, 0.4856, 0.8194], ["O", 0.1517, 0.1092, 0.4528], ["O", 0.6197, 0.649, 0.9795], ["O", 0.3491, 0.8954, 0.568], ["Al", 0.5769, 0.9099, 0.9251], ["O", 0.4753, 0.6833, 0.5347], ["O", 0.6491, 0.7788, 0.9001], ["O", 0.0039, 0.2427, 0.4942], ["O", 0.7635, 0.2772, 0.896], ["Al", 0.408, 0.0452, 0.7748], ["Al", 0.9931, 0.2128, 0.7886], ["O", 0.8197, 0.685, 0.7144], ["N", 0.9301, 0.8855, 0.9667], ["O", 0.7173, 0.5491, 0.5273], ["O", 0.5938, 0.5175, 0.8943], ["Al", 0.1453, 0.3558, 0.8264], ["O", 0.7009, 0.787, 0.497], ["Al", 0.8992, 0.7915, 0.6779], ["Al", 0.7331, 0.4501, 0.6073], ["Al", 0.6461, 0.9228, 0.7757], ["Al", 0.7092, 0.7935, 0.8453], ["Al", 0.1457, 0.1977, 0.4984], ["O", 0.2867, 0.5194, 0.5111], ["O", 0.5059, 0.0121, 0.4972], ["Al", 0.3441, 0.8624, 0.9326], ["O", 0.0263, 0.0998, 0.9142], ["O", 0.6099, 0.909, 0.8303], ["O", 0.1747, 0.5042, 0.8165], ["Al", 0.3115, 0.6526, 0.533], ["O", 0.3176, 0.3272, 0.8166], ["O", 0.4359, 0.9174, 0.8925], ["O", 0.256, 0.1141, 0.8684], ["Al", 0.9492, 0.5995, 0.9084], ["O", 0.7978, 0.835, 0.5768], ["Al", 0.0723, 0.0523, 0.5817], ["Al", 0.0689, 0.9847, 0.9458], ["O", 0.0421, 0.2924, 0.6588], ["O", 0.0482, 0.6567, 0.9496], ["Al", 0.3608, 0.3885, 0.5112], ["Al", 0.4624, 0.9868, 0.5525], ["O", 0.9756, 0.0906, 0.7507], ["O", 0.1312, 0.2791, 0.7747], ["O", 0.9617, 0.7006, 0.5368], ["O", 0.0033, 0.9097, 0.481], ["Al", 0.8497, 0.0124, 0.6512], ["N", 0.6785, 0.5417, 0.6483], ["O", 0.3779, 0.3144, 0.5584], ["Al", 0.9709, 0.5695, 0.6307], ["Al", 0.2923, 0.1905, 0.5839], ["N", 0.9145, 0.1025, 0.6042], ["Al", 0.5099, 0.2588, 0.7262], ["O", 0.4514, 0.108, 0.824], ["Al", 0.4508, 0.4362, 0.9075], ["Al", 0.3702, 0.2222, 0.8524], ["Al", 0.1104, 0.1836, 0.8834], ["O", 0.9649, 0.9484, 0.6806], ["O", 0.9001, 0.4562, 0.8981], ["O", 0.6095, 0.2314, 0.96], ["O", 0.3464, 0.5614, 0.7675], ["Al", 0.6121, 0.6575, 0.5097], ["O", 0.086, 0.8978, 0.821], ["O", 0.2355, 0.9529, 0.956], ["O", 0.6342, 0.1236, 0.4465], ["Al", 0.63, 0.1131, 0.4999], ["N", 0.8009, 0.1438, 0.6798], ["O", 0.6104, 0.3941, 0.5763], ["O", 0.0274, 0.7372, 0.7076], ["Al", 0.7108, 0.8937, 0.5371], ["O", 0.5046, 0.9454, 0.756], ["O", 0.5087, 0.4308, 0.4904], ["N", 0.078, 0.8904, 0.5655], ["O", 0.9412, 0.5031, 0.6808], ["O", 0.8241, 0.6756, 0.9264], ["Al", 0.5332, 0.6003, 0.656], ["O", 0.7445, 0.0481, 0.5289], ["O", 0.6345, 0.2736, 0.7531], ["O", 0.8118, 0.2958, 0.5486], ["Al", 0.0901, 0.4308, 0.6833], ["Al", 0.8531, 0.3589, 0.8584], ["O", 0.5327, 0.2552, 0.6709], ["O", 0.4321, 0.1174, 0.5781], ["Al", 0.6706, 0.8293, 0.6143], ["Al", 0.4864, 0.5223, 0.7497], ["O", 0.7356, 0.0336, 0.7614], ["O", 0.9383, 0.4806, 0.4977], ["N", 0.2945, 0.6887, 0.5897], ["Al", 0.7885, 0.6513, 0.7797], ["O", 0.5578, 0.6126, 0.7125], ["Al", 0.6767, 0.6129, 0.929], ["O", 0.723, 0.6347, 0.8327], ["O", 0.7119, 0.9322, 0.952], ["Al", 0.1569, 0.7982, 0.6862], ["Al", 0.5253, 0.2511, 0.5738], ["O", 0.2724, 0.9801, 0.793], ["Al", 0.0703, 0.7996, 0.5101], ["O", 0.2542, 0.6719, 0.6904]]}, "definitions": "The barrier for holes is the channel's valence edge less the insulator's, and that for electrons is the insulator's conduction edge less the channel's. By our own rule, the glass's valence edge passes over one filled level for every 20 anions, which in oxides usually puts it 0.2 to 0.7 eV under the highest, and with nitrogen can put it further. Its conduction edge passes over up to as many empty levels that are spread over fewer than ten atoms.", "run_times": ["r²SCAN and HSE06 on the channel's crystal in our DFT code (8 atoms): 41 s on 16 vCPUs (AMD EPYC).", "melt, quench and vibrations of the glass with PET-MAD, 6 runs (124 atoms): 1,336 to 3,092 s each on 4 vCPUs (AMD EPYC, Intel Xeon).", "r²SCAN relaxation of the glass in our DFT code, 6 runs (124 atoms): 96 to 401 s each on 16 vCPUs (AMD EPYC, Intel Xeon).", "levels of the glass in our DFT code, once with HSE06 and twice with dielectric-dependent PBE0, 6 runs (124 atoms): 102 to 258 s each on 16 vCPUs (AMD EPYC, Intel Xeon).", "melt and quench of the insulator on the channel with PET-MAD, 10 runs (260 atoms): 708 to 3,206 s each on 16 vCPUs (AMD EPYC, Intel Xeon).", "r²SCAN relaxation of the stack in our DFT code, 10 runs (260 atoms): 185 to 437 s each on 16 vCPUs (AMD EPYC, Intel Xeon)."]}